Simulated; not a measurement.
{"property": "core-level binding energies and their shifts (XPS)", "surface": "bare Al(111)", "species": "What this step leaves on the surface.", "step": "Ligand's decomposition on a metal, on bare Al(111): first OMe is adsorbed alone; and in this step it breaks at its O–C bond", "equation": "OMe* → O* + CH₃*", "notation": "A star marks what is bound to the surface.", "molecules": ["MeOH, methanol"], "structure_from": "r²SCAN+rVV10 in our DFT code relaxed it, after a search with a learned potential. Nothing here shows that the step occurs, and the product may have lower forms.", "series": ["Core levels after a step on several surfaces: first OMe is adsorbed alone; and in this step it breaks at its O–C bond, changing the surface"], "slab": "The slab was cut from the bulk crystal, with 4 atomic layers. The lowest 2 are held at the bulk's places. Here its cell has 64 Al, C, O and 3 H in all, on 1.10 nm², which makes 0.91 of the added species per nm².", "definition": "A binding energy is the energy that takes one electron out of that atom's core shell, with the other electrons relaxed and the nuclei held, as in the main line of an X-ray photoelectron spectrum (XPS). It counts from the Fermi level. For a shift from a gas, the clean face's work function is added. A shift is this line less the other, so that a positive one is a higher binding energy. Its initial-state part is the change in the depth of the shell's Kohn–Sham level without a hole, and its final-state part is the rest, which is negative where the hole is better screened. Satellites, multiplets and vibrations are left out.", "method": "Plane-wave PAW DFT in VASP 6.6.1, in r²SCAN, RPBE and PBEsol, all on that one structure, with a cutoff of 450 eV, real-space projectors, Gaussian smearing of 0.15 eV, a Γ-centred 3×3 mesh, and the Coulomb kernel cut off across the vacuum. The PAW files are Al_GW, C, O and H. Each energy is the difference of two self-consistent total energies, with and without the hole (ΔSCF). The hole is spherical and has no spin, and the rest of the core is frozen. The runs have no spin. The electron goes to the Fermi level. Our own classical correction, for a charge and its mirror image with the calculated dipole, takes out the repulsion of the hole's periodic images. Charges are Bader's, from critic2, and count the hole's own. They're only a rough guide to a shift, since a hole makes its atom's basin swell, and the border between two atoms of one element moves easily. So a species' gain of Bader electrons overstates what the hole draws from the slab, most of all where its atom is bonded to the surface. A bond here is a distance within about 0.4 Å of the sum of two covalent radii.", "scale": "The calculation gives only differences, so each functional is made to match one measured line of each element, which no shift depends on: O 1s at 539.9 eV in H2O gas (as given by Ozaki et al., 2016); C 1s at 290.84 eV in CH4 gas (as given by Wang and Chong, 2025); Al 2p3/2 at 72.7 eV from the Fermi level in aluminium (as given by Preobrajenski et al., 2021).", "known_errors": "Our lab check was on faces of metals, clean and with atoms or small molecules. r²SCAN missed 19 measured shifts of the substrate's own top atoms by 0.07 eV on average, or 20% of their mean size (RPBE by 0.06 eV and PBEsol by 0.06 eV), and by 0.1 at most, and had the right sign in 15 of the 15 of 0.2 eV or more. It missed 34 binding energies by 0.20 eV on average, or 0.05% (RPBE by 0.26 eV and PBEsol by 0.27 eV), and by 0.7 at most. In a change of those from one species or surface to another it missed by 0.29 eV, or 23% of the changes' mean size. That met our own marks. It had no case like this one, with such a species on this sort of substrate, so these values' errors may be larger. On the molecules by which we chose the PAW files, r²SCAN's shifts differed on average from those of all-electron PySCF, whose whole core relaxes, by 0.03 eV for O (2%; 8 molecules; 0.05 eV in the final-state part alone), 0.05 eV for C (1%; 10 molecules; 0.03 eV in the final-state part alone) and 0.15 eV for Al (6%; 6 molecules; 0.09 eV in the final-state part alone). In tests on Al, Cu or Ru, a line moved by 0.02 eV on average and 0.07 at most with the holes twice as far apart, at the same coverage (6 holes, in PBEsol); by 0.01 eV on average and 0.02 at most with a finer k-mesh (6 holes, in PBEsol); by 0.04 eV on average and 0.14 at most with a cutoff of 600 eV and exact projectors (6 holes, in r²SCAN). At the top of a tall species the holes' distance moved one by 0.11 eV. No thicker slab of a metal was tested. No shift of a surface species from a free molecule was checked against measurements, and such a one also has the error of the face's vacuum level. The lines are for this coverage, and include the field of the species in the other cells. In three PBEsol tests outside metals, a quarter of the coverage moved a line by 0.14 to 0.37 eV, or 14 to 27% of the species' change to the vacuum level. A line also depends on its structure: bonds 0.02 Å shorter moved one molecule's Hf 4f by 0.22 eV.", "substrate": {"about": "Its own lines are of a hole in a supercell of 64 atoms of the bulk crystal, at the slab's calculated lattice. The scales' crystals have lattices of their own, so even a pure metal's line can differ a little from the one that sets its scale.", "binding_energy_eV": {"Al 2p3/2": {"r²SCAN": 72.65, "RPBE": 72.64, "PBEsol": 72.64}}, "clean_face's_work_function_eV": {"r²SCAN": 4.07, "RPBE": 3.97, "PBEsol": 4.1}, "work_function_with_the_species_in_r²SCAN_eV": 4.16}, "lines": [{"line": "O 1s", "atom": "O1", "which_is": "O, bonded to 3 Al of the surface", "atoms_like_it_with_itself": 1, "bond_lengths_ang": {"surface Al": [1.83, 1.83, 1.83]}, "height_over_the_clean_face's_outermost_heavy_atom_ang": 0.8, "binding_energy_eV": {"r²SCAN": 530.95, "RPBE": 530.87, "PBEsol": 531.09}, "shifts": [{"from": "free MeOH's O bonded to H and C", "eV": {"r²SCAN": -4.08, "RPBE": -4.25, "PBEsol": -3.99}, "initial-state_part_in_r²SCAN_eV": 0.31, "final-state_part_in_r²SCAN_eV": -4.39}], "in_r²SCAN": {"bader_charge_without_and_with_the_hole_e": [-1.76, -1.07], "species'_gain_of_bader_electrons_with_the_hole": 0.32, "correction_for_the_hole's_images_already_included_eV": 0.0}}, {"line": "C 1s", "atom": "C2", "which_is": "C in CH3, bonded to 3 H, and to Al of the surface", "atoms_like_it_with_itself": 1, "bond_lengths_ang": {"H": [1.09, 1.09, 1.09], "surface Al": [1.97]}, "height_over_the_clean_face's_outermost_heavy_atom_ang": 3.0, "binding_energy_eV": {"r²SCAN": 283.32, "RPBE": 283.39, "PBEsol": 283.44}, "shifts": [{"from": "free MeOH's C bonded to 3 H and O", "eV": {"r²SCAN": -5.11, "RPBE": -5.08, "PBEsol": -4.94}, "initial-state_part_in_r²SCAN_eV": -2.06, "final-state_part_in_r²SCAN_eV": -3.05}], "in_r²SCAN": {"bader_charge_without_and_with_the_hole_e": [-0.73, -1.34], "species'_gain_of_bader_electrons_with_the_hole": 0.33, "correction_for_the_hole's_images_already_included_eV": -0.11}}, {"line": "Al 2p3/2", "atom": "Al3", "which_is": "surface Al bonded to 2 Al, and to O and C of the species", "atoms_like_it_with_itself": 1, "bond_lengths_ang": {"Al": [2.86, 2.87], "species O": [1.83], "species C": [1.97]}, "height_over_the_clean_face's_outermost_heavy_atom_ang": 1.1, "binding_energy_eV": {"r²SCAN": 73.01, "RPBE": 73.03, "PBEsol": 73.03}, "shifts": [{"from": "the substrate's own line", "eV": {"r²SCAN": 0.36, "RPBE": 0.39, "PBEsol": 0.38}, "initial-state_part_in_r²SCAN_eV": -0.02, "final-state_part_in_r²SCAN_eV": 0.38}], "in_r²SCAN": {"bader_charge_without_and_with_the_hole_e": [1.54, 0.69], "correction_for_the_hole's_images_already_included_eV": 0.0}}, {"line": "Al 2p3/2", "atom": "Al4", "which_is": "surface Al bonded to 8 Al, and to O of the species", "atoms_like_it_with_itself": 2, "bond_lengths_ang": {"Al": "2.79 to 2.89", "species O": [1.83]}, "height_over_the_clean_face's_outermost_heavy_atom_ang": 0.0, "binding_energy_eV": {"r²SCAN": 73.1, "RPBE": 73.1, "PBEsol": 73.1}, "shifts": [{"from": "the substrate's own line", "eV": {"r²SCAN": 0.45, "RPBE": 0.46, "PBEsol": 0.46}, "initial-state_part_in_r²SCAN_eV": 0.34, "final-state_part_in_r²SCAN_eV": 0.11}], "in_r²SCAN": {"bader_charge_without_and_with_the_hole_e": [0.7, -0.51], "correction_for_the_hole's_images_already_included_eV": 0.0}}], "agreement_of_the_functionals": {"shifts_whose_sign_they_agree_on": 4, "shifts_whose_sign_they_disagree_on": 0, "their_mean_span": "0.12 eV, or 5% of the shifts' mean size"}, "clean_face's_top_atoms'_binding_energies_in_r²SCAN_eV": ["Al bonded to 9 Al, 0.0 Å deep: 72.58", "Al bonded to 12 Al, 2.3 Å deep: 72.63"], "structure": {"about": "In Å, with z along the outward normal. The atoms with lines are numbered, and the rest of the species and the slab's nearest atoms follow.", "cell_ang": [[11.281, 0.0, 0.0], [-5.641, 9.77, 0.0], [0.0, 0.0, 21.0]], "atoms": ["O1 0.00 0.00 0.00", "C2 -1.83 1.06 2.21", "Al3 -1.57 0.91 0.27", "Al4 1.40 0.86 -0.80", "H -1.99 0.07 2.66", "H -0.94 1.49 2.67", "H -2.68 1.69 2.48", "Al -0.05 -1.64 -0.80", "Al 2.81 3.27 -0.79", "Al -0.03 3.29 -0.83", "Al 4.21 0.82 -0.80", "Al -0.02 1.63 -3.12", "Al 2.82 1.64 -3.13", "Al 1.40 -0.81 -3.12", "Al -2.81 3.24 -0.83", "Al 2.82 -1.63 -0.86", "Al -4.22 0.81 -0.83", "Al -2.86 -1.62 -0.84", "Al -1.43 -0.80 -3.12"]}, "run_times": ["the ground state of a slab in VASP, in PBEsol and then RPBE and then r²SCAN (69 atoms): 508 s on 16 vCPUs (AMD EPYC).", "a core hole of a slab in VASP, in PBEsol and then RPBE and then r²SCAN, 4 runs (69 atoms): 431 to 924 s each on 16 vCPUs (AMD EPYC)."]}